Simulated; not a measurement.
{"formula": "Ag3PO4", "space_group": "P-43n", "property": "Seebeck coefficient against doping and temperature", "of": {"carriers": "electrons"}, "method": {"name": "Boltzmann equation at a constant relaxation time, on HSE06's bands with spin–orbit coupling, as our own script fitted them to its levels and r²SCAN's", "program": "The DFT code and BoltzTraP2 26.3.1", "known_error": "In our tests on 16 doped crystals with gaps under 1 eV in r²SCAN, it missed 66 measured coefficients by 20 μV/K in the median, and nine in ten by under 70."}, "notes": ["BoltzTraP2 interpolated the bands from 70 k-points that symmetry leaves distinct, and misses further points near the edges by about 1 meV.", "Each mass is that of one parabolic band with as many electrons and the same conductivity or Seebeck coefficient.", "While one sign of carrier conducts, the coefficient depends on how the relaxation time changes with energy, and not on its length. The second set of values has scattering in proportion to the density of states, which in doped crystals missed measurements by more, nearly always falling short, and sometimes had the wrong sign.", "The highest power factor is sought among the dopings of 10¹⁷ to 10²¹ per cm³ that give the coefficient the carriers' own sign, and leave the Fermi level within 0.5 eV of the gap.", "Doping only moves the Fermi level in the static crystal's bands, which is crude at 10²¹ per cm³. Phonon drag and polarons are left out, and whether the crystal can be so doped or so heated isn't calculated.", "The remaining notes are on the crystal's structure and ground state.", "A real form can lie above another if it is made at high pressure or temperature. DFT can also misrank two forms, as r²SCAN puts rutile above anatase, and hcp Co above bcc.", "r²SCAN puts Cu's and Ag's filled d levels too high, so such a compound's gap is typically 0.8 to 1.5 eV too narrow, and can close."], "caution": "Some of these results are doubtful; see the notes after them.", "values": {"net_doping_per_cm3": [1e+18, 1e+19, 1e+20, 1e+21], "seebeck_coefficient_microvolt_per_K": {"300 K": [-382, -193, -59, null], "600 K": [-472, -277, -109, null], "900 K": [-526, -329, -149, null]}, "seebeck_coefficient_with_scattering_by_density_of_states_microvolt_per_K": {"300 K": [-333, -152, -37, null], "600 K": [-423, -230, -74, null], "900 K": [-475, -280, -106, null]}, "conductivity_over_relaxation_time_1e18_per_ohm_m_s": {"300 K": [0.066, 0.66, 6.2, null], "600 K": [0.064, 0.64, 6.1, null], "900 K": [0.062, 0.62, 6.0, null]}, "undoped_seebeck_coefficient_microvolt_per_K": {"900 K": -646}, "undoped_seebeck_coefficient_with_scattering_by_density_of_states_microvolt_per_K": {"900 K": -978}, "undoped_conductivity_over_relaxation_time_1e18_per_ohm_m_s": {"900 K": 0.00017}, "undoped_carriers_of_each_sign_per_cm3": {"900 K": 2300000000000000.0}, "fermi_level_above_the_conduction_band_bottom_eV": {"300 K": [-0.05, 0.02, 0.18, null], "600 K": [-0.15, -0.03, 0.17, null], "900 K": [-0.28, -0.09, 0.14, null]}, "conductivity_mass_in_electron_masses": {"300 K": [0.43, 0.43, 0.45, null], "600 K": [0.44, 0.44, 0.46, null], "900 K": [0.45, 0.45, 0.47, null]}, "seebeck_mass_in_electron_masses": {"300 K": [0.42, 0.42, 0.43, null], "600 K": [0.42, 0.42, 0.43, null], "900 K": [0.43, 0.43, 0.43, null]}, "highest_power_factor_over_relaxation_time_1e10_W_per_m_K2_s": {"300 K": 2.7, "600 K": 7.4, "900 K": 13}, "doping_at_that_power_factor_per_cm3": {"300 K": 2e+19, "600 K": 7e+19, "900 K": 1e+20}, "seebeck_coefficient_at_that_power_factor_microvolt_per_K": {"300 K": -133, "600 K": -133, "900 K": -136}, "gap_of_these_bands_eV": 1.76}, "structure": {"cell": {"a": 6.019}, "sites": [["Ag", "6c", 0.25, 0.5, 0], ["P", "2a", 0, 0, 0], ["O", "8e", 0.1488, 0.1488, 0.1488]], "relaxed_in": "r²SCAN", "starting_structure": "a measured one from the Crystallography Open Database"}, "ground_state": {"method": "r²SCAN", "program": "dft", "energy_above_hull_meV_per_atom": 12, "magnetic_order": "none"}, "notes_on_the_results": {"notes": ["The bands are r²SCAN's, corrected by a fit to HSE06's own levels at 34 k-points. Near the edges the fit misses a point that is left out of it by about 1 meV, on average.", "The bands have a gap of 1.76 eV, against a gap of 0.58 eV in r²SCAN with spin–orbit coupling.", "Within 0.3 eV of their bottom, the conduction bands have minima at Γ (one valley).", "The undoped values hang on the gap, and the coefficient above all on the assumption that electrons and holes have the same relaxation time. At 900 K they hold only for a perfect crystal, since a real one's defects can outnumber so few carriers. At 900 K the coefficient can be tens of μV/K off, since the sums count no state over 18 kT from the Fermi level. At 300 and 600 K the gap is too wide for the sums to give them.", "A null Seebeck coefficient at one doping is where the Fermi level would lie over 0.5 eV beyond the gap, which wasn't calculated.", "The remaining notes are on the crystal's structure and ground state.", "The crystal lies 12 meV per atom above another structure of this formula, one built by analogy with a form of Ag₃VO₄, in space group C2/c."]}, "run_times": {"this_property": ["r²SCAN+SOC single point with band energies, 5 runs (16 atoms, 5×5×5 k-mesh): from 16 s (bands at 4 k-points) to 84 s (bands at 75 k-points) on 16 vCPUs (AMD EPYC), summing to 2.8 min.", "Gaussian-process model of a hybrid's correction to the bands, 3 runs: 1 to 3 s each on 4 vCPUs (AMD EPYC), summing to 6 s.", "HSE06+SOC single point with band energies, 4 runs (16 atoms, 3×3×3 k-mesh, light settings): from 96 s (bands at 6 k-points) to 8.4 min (bands at 9 k-points) on 32 vCPUs (AMD EPYC), summing to 17 min.", "BoltzTraP2, band interpolation and Boltzmann transport (16 atoms, 18 bands, 70 irreducible k-points): 5 s on 4 vCPUs (AMD EPYC).", "BoltzTraP2, band interpolation and search for valleys (16 atoms, 18 bands, 70 irreducible k-points): 3 s on 4 vCPUs (AMD EPYC).", "Together these used 9.8 vCPU-hours."]}}